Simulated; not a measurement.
{"formula": "Pd6AgGe", "space_group": "P4/mmm", "property": "plasma frequency and Fermi velocity", "method": {"name": "r²SCAN", "program": "The DFT code and BoltzTraP2 26.3.1", "known_error": "In our tests on 28 metals, its plasma frequencies missed the measured ones by 13% in the median and were mostly too high, most of all in the magnets Fe and FeSn, at 1.7 and 2.6 times the measured."}, "notes": ["BoltzTraP2 interpolated the bands from 2700 irreducible k-points. The sums over the Fermi surface are at 300 K, without spin–orbit coupling. The plasma frequency is Drude's, unscreened. All electrons are taken to have one mean free path λ, which isn't calculated. Correlations that make electrons heavier are left out."], "values": {"plasma_frequency_eV": 4.7, "rms_fermi_velocity_1e5_m_per_s": 4.59, "resistivity_times_mean_free_path_1e-16_ohm_m2": 11.1, "lowest_plasma_frequency_eV": 4.41, "highest_plasma_frequency_eV": 5.24, "resistivity_times_mean_free_path_along_best_axis_1e-16_ohm_m2": 9.02, "resistivity_times_mean_free_path_along_worst_axis_1e-16_ohm_m2": 12.6}, "structure": {"cell": {"a": 4.089, "c": 7.24}, "sites": [["Pd", "1a", 0, 0, 0], ["Pd", "1b", 0, 0, 0.5], ["Pd", "4i", 0, 0.5, 0.2638], ["Ag", "1c", 0.5, 0.5, 0], ["Ge", "1d", 0.5, 0.5, 0.5]], "relaxed_in": "r²SCAN", "starting_structure": "a calculated one from the Alexandria database"}, "ground_state": {"method": "r²SCAN", "program": "dft", "energy_above_hull_meV_per_atom": 73, "magnetic_order": "none"}, "notes_on_the_results": {"notes": ["The plasma frequency is 4.41 eV in the ab plane and 5.24 along c, with a root mean square of 4.70. On their own k-mesh, these sums have 0.61 states per eV and atom at the Fermi level.", "The resistivity times λ is 12.6 × 10⁻¹⁶ Ω m² in the ab plane and 9.02 along c, with a harmonic mean of 11.1."]}, "run_times": {"this_property": ["r²SCAN single point with band energies, 2 runs (8 atoms, 384 k-points): 19 s (bands at 72 k-points) and 21 s (bands at 168 k-points) on 4 vCPUs (AMD EPYC).", "r²SCAN single point with band energies, 9 runs (8 atoms, 384 k-points): from 7 s (bands at 405 k-points) to 19 s (bands at 320 k-points) on 16 vCPUs, summing to 2.2 min.", "BoltzTraP2, band interpolation and Boltzmann transport, 5 runs (8 atoms, 7 bands): from 7 s (72 irreducible k-points) to 62 s (2,700 irreducible k-points) on 4 vCPUs (AMD EPYC), summing to 97 s.", "Together these used 44 vCPU-minutes."]}}